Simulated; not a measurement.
{"formula": "C8H6ClN2S2", "space_group": "P2_1", "property": "electric field gradients and quadrupole couplings", "method": {"name": "r²SCAN+rVV10", "program": "dft", "known_error": "In our tests on 74 crystals, 83 quadrupole couplings of various elements lay typically 10% from the measured ones, and within 25% four times in five, though small ones can be far off."}, "notes": ["The gradients are for atoms at rest. Vzz is the tensor's principal value of largest size. A coupling is the size of eQVzz/h, for the isotope's tabulated quadrupole moment Q (Stone, IAEA, INDC(NDS)-0833, 2021). A site's number counts its element's sites in the structure's order.", "Our tests had no ²H, and no ¹⁴N in a molecule. Where water or a CH₃, NH₃ or NH₄ group turns, a measured coupling is an average, and can be far smaller."], "caution": "Some of these results are doubtful; see the notes after them.", "structure": {"cell": {"a": 5.827, "b": 13.282, "c": 11.446, "beta": 96.37}, "sites": [["C", "2a", 0.0086, 0, 0.1611], ["C", "2a", 0.015, 0.6772, 0.1021], ["C", "2a", 0.0472, 0.2514, 0.323], ["C", "2a", 0.0556, 0.3769, 0.1581], ["C", "2a", 0.0642, 0.5727, 0.9219], ["C", "2a", 0.0661, 0.0995, 0.9875], ["C", "2a", 0.1431, 0.1733, 0.3928], ["C", "2a", 0.1543, 0.2901, 0.2293], ["C", "2a", 0.2226, 0.9535, 0.1576], ["C", "2a", 0.2759, 0.0492, 0.9846], ["C", "2a", 0.3106, 0.8791, 0.2467], ["C", "2a", 0.3543, 0.1319, 0.3709], ["C", "2a", 0.3577, 0.9791, 0.0686], ["C", "2a", 0.3615, 0.2442, 0.2074], ["C", "2a", 0.461, 0.0502, 0.4445], ["C", "2a", 0.4636, 0.1677, 0.2768], ["H", "2a", -0.0065, 0.8554, 0.9335], ["H", "2a", 0.0966, 0.9065, 0.8064], ["H", "2a", 0.0486, 0.6436, 0.1897], ["H", "2a", 0.0544, 0.1432, 0.4633], ["H", "2a", 0.0975, 0.4803, 0.7703], ["H", "2a", 0.116, 0.7838, 0.6589], ["H", "2a", 0.1165, 0.2351, 0.8915], ["H", "2a", 0.1737, 0.7127, 0.0806], ["H", "2a", 0.1834, 0.4371, 0.1564], ["H", "2a", 0.2282, 0.6103, 0.9181], ["H", "2a", 0.3742, 0.6349, 0.7416], ["H", "2a", 0.5241, 0.944, 0.0652], ["N", "2a", 0.1735, 0.8453, 0.324], ["N", "2a", 0.3261, 0.519, 0.5719], ["N", "2a", 0.3434, 0.0103, 0.5263], ["N", "2a", 0.4713, 0.347, 0.7527], ["S", "2a", 0.2245, 0.4288, 0.4864], ["S", "2a", 0.2913, 0.7626, 0.4169], ["S", "2a", 0.3835, 0.2688, 0.6499], ["S", "2a", 0.475, 0.9207, 0.6028], ["Cl", "2a", 0.4373, 0.0731, 0.8687], ["Cl", "2a", 0.4989, 0.2859, 0.0895]], "relaxed_in": "r²SCAN+rVV10", "starting_structure": "a measured one from the Crystallography Open Database"}, "values": {"sites": {"C1": {"Vzz_1e21_V_per_m2": 3.14, "asymmetry": 0.16}, "C2": {"Vzz_1e21_V_per_m2": 0.89, "asymmetry": 0.54}, "C3": {"Vzz_1e21_V_per_m2": 2.7, "asymmetry": 0.19}, "C4": {"Vzz_1e21_V_per_m2": 0.97, "asymmetry": 0.41}, "C5": {"Vzz_1e21_V_per_m2": 2.77, "asymmetry": 0.18}, "C6": {"Vzz_1e21_V_per_m2": 2.79, "asymmetry": 0.24}, "C7": {"Vzz_1e21_V_per_m2": 3.11, "asymmetry": 0.14}, "C8": {"Vzz_1e21_V_per_m2": 2.9, "asymmetry": 0.21}, "C9": {"Vzz_1e21_V_per_m2": 1.96, "asymmetry": 0.91}, "C10": {"Vzz_1e21_V_per_m2": -3.41, "asymmetry": 0.88}, "C11": {"Vzz_1e21_V_per_m2": -2.31, "asymmetry": 0.55}, "C12": {"Vzz_1e21_V_per_m2": 2.1, "asymmetry": 0.76}, "C13": {"Vzz_1e21_V_per_m2": 2.62, "asymmetry": 0.2}, "C14": {"Vzz_1e21_V_per_m2": -3.4, "asymmetry": 0.8}, "C15": {"Vzz_1e21_V_per_m2": -2.19, "asymmetry": 0.56}, "C16": {"Vzz_1e21_V_per_m2": 2.69, "asymmetry": 0.15}, "H1": {"Vzz_1e21_V_per_m2": 2.77, "asymmetry": 0.03, "isotope": "2H", "quadrupole_coupling_size_MHz": 0.192, "highest_NQR_line_MHz": 0.145}, "H2": {"Vzz_1e21_V_per_m2": 2.81, "asymmetry": 0.05, "isotope": "2H", "quadrupole_coupling_size_MHz": 0.194, "highest_NQR_line_MHz": 0.148}, "H3": {"Vzz_1e21_V_per_m2": 2.75, "asymmetry": 0.03, "isotope": "2H", "quadrupole_coupling_size_MHz": 0.19, "highest_NQR_line_MHz": 0.144}, "H4": {"Vzz_1e21_V_per_m2": 2.86, "asymmetry": 0.06, "isotope": "2H", "quadrupole_coupling_size_MHz": 0.197, "highest_NQR_line_MHz": 0.151}, "H5": {"Vzz_1e21_V_per_m2": 2.79, "asymmetry": 0.07, "isotope": "2H", "quadrupole_coupling_size_MHz": 0.193, "highest_NQR_line_MHz": 0.148}, "H6": {"Vzz_1e21_V_per_m2": 2.84, "asymmetry": 0.06, "isotope": "2H", "quadrupole_coupling_size_MHz": 0.196, "highest_NQR_line_MHz": 0.15}, "H7": {"Vzz_1e21_V_per_m2": 2.74, "asymmetry": 0.03, "isotope": "2H", "quadrupole_coupling_size_MHz": 0.189, "highest_NQR_line_MHz": 0.143}, "H8": {"Vzz_1e21_V_per_m2": 2.81, "asymmetry": 0.04, "isotope": "2H", "quadrupole_coupling_size_MHz": 0.194, "highest_NQR_line_MHz": 0.148}, "H9": {"Vzz_1e21_V_per_m2": 2.74, "asymmetry": 0.04, "isotope": "2H", "quadrupole_coupling_size_MHz": 0.19, "highest_NQR_line_MHz": 0.144}, "H10": {"Vzz_1e21_V_per_m2": 2.86, "asymmetry": 0.07, "isotope": "2H", "quadrupole_coupling_size_MHz": 0.197, "highest_NQR_line_MHz": 0.152}, "H11": {"Vzz_1e21_V_per_m2": 2.86, "asymmetry": 0.06, "isotope": "2H", "quadrupole_coupling_size_MHz": 0.198, "highest_NQR_line_MHz": 0.151}, "H12": {"Vzz_1e21_V_per_m2": 2.85, "asymmetry": 0.05, "isotope": "2H", "quadrupole_coupling_size_MHz": 0.197, "highest_NQR_line_MHz": 0.15}, "N1": {"Vzz_1e21_V_per_m2": 6.79, "asymmetry": 0.56, "isotope": "14N", "quadrupole_coupling_size_MHz": 3.36, "highest_NQR_line_MHz": 2.99}, "N2": {"Vzz_1e21_V_per_m2": 6.6, "asymmetry": 0.61, "isotope": "14N", "quadrupole_coupling_size_MHz": 3.26, "highest_NQR_line_MHz": 2.94}, "N3": {"Vzz_1e21_V_per_m2": 6.42, "asymmetry": 0.73, "isotope": "14N", "quadrupole_coupling_size_MHz": 3.17, "highest_NQR_line_MHz": 2.96}, "N4": {"Vzz_1e21_V_per_m2": 6.63, "asymmetry": 0.65, "isotope": "14N", "quadrupole_coupling_size_MHz": 3.28, "highest_NQR_line_MHz": 2.99}, "S1": {"Vzz_1e21_V_per_m2": 20.0, "asymmetry": 0.69, "isotope": "33S", "quadrupole_coupling_size_MHz": 33.6, "highest_NQR_line_MHz": 18.1}, "S2": {"Vzz_1e21_V_per_m2": 21.0, "asymmetry": 0.8, "isotope": "33S", "quadrupole_coupling_size_MHz": 35.2, "highest_NQR_line_MHz": 19.4}, "S3": {"Vzz_1e21_V_per_m2": 19.8, "asymmetry": 0.66, "isotope": "33S", "quadrupole_coupling_size_MHz": 33.3, "highest_NQR_line_MHz": 17.8}, "S4": {"Vzz_1e21_V_per_m2": 20.7, "asymmetry": 0.77, "isotope": "33S", "quadrupole_coupling_size_MHz": 34.8, "highest_NQR_line_MHz": 19.0}, "Cl1": {"Vzz_1e21_V_per_m2": 34.4, "asymmetry": 0.15, "Vzz_axis": "towards a neighbouring C", "isotope": "35Cl", "quadrupole_coupling_size_MHz": 68.0, "highest_NQR_line_MHz": 34.1}, "Cl2": {"Vzz_1e21_V_per_m2": 34.5, "asymmetry": 0.14, "Vzz_axis": "towards a neighbouring C", "isotope": "35Cl", "quadrupole_coupling_size_MHz": 68.2, "highest_NQR_line_MHz": 34.2}}}, "ground_state": {"method": "r²SCAN+rVV10", "program": "dft", "energy_above_hull_meV_per_atom": 313, "magnetic_order": "none"}, "notes_on_the_results": {"notes": ["By Löwdin's projections, Cl1's p orbital along the axis of Vzz holds 1.29 electrons, and the two across it 1.93 each on average; Cl2's p orbital along the axis of Vzz holds 1.28 electrons, and the two across it 1.93 each on average. These counts move charge from anions to cations, so they compare only between sites with like neighbours, and to about 0.03 electron. In our tests such counts followed large changes of a gradient, but not always those of about 10%.", "Where the asymmetry is near 1, Vzz's sign and axis say little.", "The remaining notes are on the crystal's structure and ground state.", "In our tests on crystals of molecules, so narrow a gap in r²SCAN+rVV10 was typically 25 to 40% narrower than HSE06's, which may itself be too narrow."]}, "run_times": {"this_property": ["r²SCAN+rVV10 single point with electric field gradients (76 atoms, 48 k-points): 25 s on 16 vCPUs (AMD EPYC).", "r²SCAN+rVV10 single point (76 atoms, 48 k-points): 2.1 min on 16 vCPUs (Intel Xeon).", "Together these used 41 vCPU-minutes."]}}